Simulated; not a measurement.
{"material": "amorphous SiO₂/largely crystalline HfO₂ with an oxide layer of 75% Lu and 25% Pm", "family": "dipole layers between amorphous silica and largely crystalline hafnia", "design": {"dopant": "Pm", "codopant": "Lu", "share": 75}, "added_cations_1e14_per_cm2": {"Lu": 5.44, "Pm": 1.81}, "method": "Learned potentials made this structure. NEP89 quenched the two films, and PET-MAD relaxed them, and then, with every mass set to 25 u, melted the middle of the stack at 5000 K, held it at 3200 K for 4.5 ps, cooled it to 1400 K in 9 ps and then to 100 K, and relaxed it. r²SCAN in our DFT code at 500 eV (PAW, Γ point, dipole correction) then relaxed it for up to 12 steps, towards 0.12 eV/Å. Atoms tagged 0 stayed where the potentials put them, and those tagged 2 moved as one body. The undoped stacks' and crystalline oxides' values were calculated beforehand in our DFT code, with the same PAW files. A threshold shift is the vacuum step of a blank, which is the same stack with a layer of HfO₂, less this stack's. The learned potential is poor for open 4f shells, so it melted La in place of Pm, and only the DFT relaxation tells the two apart. There Pm is trivalent, with its 4f electrons held in the core, so their levels are left out of the gap.", "check_against_measurements": "This method missed its check: for six elements, differences between mean shifts were 0.32 V off, where 0.25 was allowed and predicting no change gives 0.44. That supports a large change's direction, and not its size. The other quantities are unchecked. No measured shift was compared for Lu. No measured shift was compared for Pm.", "limits": "There is no silicon channel, gate metal or fixed charge, and the layer was put at the interface by hand. The potentials have no explicit long-range electrostatics. PET-MAD's energies favour large dipoles more than r²SCAN's do, so it probably exaggerates differences between layers. The slab's free faces can set its gap. The melt's height is fixed by an assumed volume for each oxide, which the added thickness mostly repeats.", "note": "This is one small glass. Its step scatters from glass to glass by 0.6 to 1.2 V, depending on the layer, so only the mean of many is a prediction. A state's shares are as our DFT code divides it among the atoms, and another division would give other shares.", "caution": "Some of these results are doubtful; see the notes after them.", "zero_of_the_shifts": "The blank only adds HfO₂ to HfO₂, which should shift nothing, yet its vacuum step lies 0.26 ± 0.05 V from that of the stack with no layer, for an unknown cause. So the zero of these shifts is unsure by about that much, and those from the blank were mostly more negative than the measured ones.", "threshold_shift_of_all_cells_V": {"mean": -0.288, "standard_error": 0.068, "cells": 128, "mean_from_the_stack_with_no_layer": -0.024}, "r2SCAN": {"vacuum_step_hafnia_less_silica_eV": -1.223, "slab_gap_eV": 4.336, "highest_filled_state_shares": {"Si": 0.0, "O": 0.91, "Hf": 0.02, "Pm": 0.01, "Lu": 0.06}, "lowest_empty_state_shares": {"Si": 0.01, "O": 0.45, "Hf": 0.52, "Pm": 0.0, "Lu": 0.02}, "threshold_shift_V": -0.393, "largest_force_left_eV_per_angstrom": 0.063, "dopants": {"Lu": {"effective_coordination_number": 5.29, "oxygen_bond_angstrom": 2.204, "share_of_its_oxygens_on_Si": 0.35, "share_of_its_oxygens_on_Hf": 0.57}, "Pm": {"effective_coordination_number": 5.11, "oxygen_bond_angstrom": 2.38, "share_of_its_oxygens_on_Si": 0.36, "share_of_its_oxygens_on_Hf": 0.55}}, "Si_O_Si_bridges": 44, "oxygens_on_one_Si": 8, "O_O_bonds": 0}, "structure_from_the_learned_potentials": {"cell_angstrom": [10.5, 10.5, 29.0], "elements": "Si O Si O O O O O O Si O O O O Si Si O Si O Si O O O O Si O Si Si O O Si O O Si Si Si O O O Si O Si O O O Si Si Si Si O O O O O O O O O O O Si Si O O Si O O Si O O O O Hf O O O O O O O O O O O Hf Hf Hf O Hf O O O O O Hf Hf O O Hf O Hf O O O Hf O O O O Hf Hf O O Hf O O O O Hf Hf O O Hf Hf O O Hf O O Hf O O O Hf Hf O O O Hf O Hf O Hf O O O O Pm Lu O O O Lu Lu O O O O O Lu Pm O Lu Lu", "tags": "11101010110010101110000110000110000010011010110111100110111000100001110011112122211211121222111221212222121122212221211121121112211112211221222211111111111111111111", "positions_angstrom": [[6.749, 9.02, 10.74], [7.523, 5.966, 12.8], [2.744, 8.604, 11.643], [9.895, 1.526, 6.119], [4.268, 4.496, 12.816], [2.95, 8.216, 5.397], [2.539, 10.169, 12.208], [3.954, 6.67, 8.822], [7.58, 3.077, 9.967], [2.452, 1.3, 11.948], [7.539, 0.433, 5.35], [5.524, 9.154, 5.322], [1.445, 7.539, 11.662], [8.316, 4.594, 7.762], [7.673, 0.582, 13.455], [4.426, 3.384, 8.645], [1.103, 4.282, 11.992], [7.26, 4.365, 8.991], [10.441, 2.008, 10.512], [0.412, 2.685, 6.662], [1.203, 8.597, 7.308], [1.874, 0.763, 8.286], [1.94, 2.366, 6.246], [7.349, 5.6, 10.056], [8.088, 6.334, 11.309], [10.326, 4.081, 6.097], [7.068, 9.426, 5.792], [8.041, 10.284, 8.392], [0.317, 2.795, 8.291], [5.773, 8.268, 9.694], [0.202, 2.966, 11.876], [9.375, 7.399, 7.342], [2.1, 6.208, 6.891], [9.219, 7.242, 5.725], [4.06, 9.236, 6.051], [2.875, 1.327, 7.096], [1.126, 1.837, 12.732], [3.12, 4.274, 8.316], [8.546, 5.795, 5.4], [7.754, 2.734, 11.545], [6.233, 0.738, 14.237], [1.636, 7.568, 6.118], [7.839, 7.928, 11.235], [5.764, 4.244, 8.291], [6.358, 3.286, 12.321], [4.724, 3.236, 11.904], [8.265, 1.59, 6.227], [4.32, 8.214, 9.052], [0.512, 6.858, 10.473], [4.591, 3.228, 10.286], [7.599, 10.118, 9.894], [0.289, 7.352, 5.192], [3.415, 0.221, 6.052], [9.718, 6.149, 11.136], [3.221, 8.809, 10.106], [9.588, 9.929, 8.056], [9.122, 3.353, 12.19], [5.937, 9.645, 11.933], [8.32, 9.607, 13.569], [7.849, 1.303, 7.806], [10.303, 8.498, 8.106], [2.657, 5.803, 8.366], [1.454, 5.985, 9.474], [7.112, 9.356, 7.424], [8.732, 4.411, 6.218], [4.313, 8.902, 7.603], [8.168, 8.371, 5.191], [1.085, 1.804, 9.35], [3.899, 1.899, 12.46], [10.481, 8.136, 9.648], [4.19, 2.051, 7.742], [7.878, 3.098, 5.726], [4.149, 7.638, 16.117], [4.288, 3.06, 18.984], [0.751, 5.751, 20.177], [6.521, 8.423, 18.687], [0.768, 4.258, 23.808], [4.0, 7.424, 18.124], [4.27, 4.258, 23.809], [0.769, 9.507, 23.809], [9.521, 1.849, 21.799], [4.31, 0.834, 20.218], [3.148, 2.571, 16.462], [7.77, 9.506, 23.808], [7.705, 9.965, 18.414], [4.28, 4.125, 17.132], [5.907, 6.763, 19.492], [4.271, 9.507, 23.809], [2.533, 6.4, 19.277], [6.02, 9.824, 21.989], [6.018, 1.851, 21.799], [9.521, 9.824, 21.988], [5.938, 5.29, 18.088], [0.844, 1.348, 15.541], [2.486, 0.604, 16.3], [2.519, 8.356, 23.38], [4.266, 7.067, 23.746], [9.708, 7.999, 15.133], [9.521, 3.107, 23.381], [6.327, 1.008, 17.988], [4.27, 5.692, 22.279], [7.772, 4.257, 23.809], [7.772, 7.065, 23.749], [4.271, 1.817, 23.756], [9.641, 6.819, 19.586], [2.52, 4.576, 21.99], [1.095, 7.755, 18.64], [4.372, 5.585, 15.579], [9.521, 4.571, 21.986], [6.02, 3.106, 23.382], [9.521, 8.356, 23.38], [7.731, 0.657, 20.168], [0.77, 7.065, 23.753], [4.272, 0.445, 22.283], [2.514, 7.102, 21.795], [2.534, 5.068, 17.831], [0.771, 1.816, 23.755], [2.398, 7.411, 15.346], [7.762, 4.824, 17.238], [0.575, 9.791, 18.628], [2.522, 1.854, 21.801], [0.92, 9.544, 16.666], [9.47, 2.108, 19.687], [2.52, 3.108, 23.384], [0.774, 2.906, 19.13], [7.502, 5.817, 15.569], [2.605, 1.889, 19.685], [6.021, 4.574, 21.991], [6.021, 7.1, 21.797], [6.005, 2.023, 19.661], [7.769, 3.161, 19.352], [9.595, 0.714, 18.262], [7.781, 6.097, 20.06], [7.771, 0.442, 22.282], [0.77, 5.694, 22.279], [8.715, 3.183, 16.739], [3.775, 9.766, 15.6], [7.77, 1.815, 23.751], [0.772, 0.444, 22.282], [2.368, 0.472, 18.275], [7.772, 5.691, 22.28], [9.523, 7.099, 21.797], [6.02, 8.357, 23.379], [2.521, 9.828, 21.992], [2.366, 1.791, 10.401], [4.233, 5.863, 20.215], [0.828, 0.562, 20.233], [0.607, 3.454, 16.61], [9.8, 10.208, 15.253], [0.816, 5.221, 15.268], [8.053, 10.103, 16.47], [3.681, 7.924, 12.734], [7.827, 7.625, 14.292], [4.84, 9.626, 13.679], [8.646, 1.453, 14.452], [7.74, 1.186, 11.95], [6.023, 3.532, 16.035], [5.73, 8.015, 14.824], [9.309, 8.754, 19.109], [0.565, 7.098, 16.348], [2.258, 5.714, 13.514], [9.46, 5.891, 17.773], [7.187, 1.67, 16.061], [6.02, 4.884, 14.262]]}, "structure_after_r2SCAN": {"cell_angstrom": [10.5, 10.5, 29.0], "elements": "Si O Si O O O O O O Si O O O O Si Si O Si O Si O O O O Si O Si Si O O Si O O Si Si Si O O O Si O Si O O O Si Si Si Si O O O O O O O O O O O Si Si O O Si O O Si O O O O Hf O O O O O O O O O O O Hf Hf Hf O Hf O O O O O Hf Hf O O Hf O Hf O O O Hf O O O O Hf Hf O O Hf O O O O Hf Hf O O Hf Hf O O Hf O O Hf O O O Hf Hf O O O Hf O Hf O Hf O O O O Pm Lu O O O Lu Lu O O O O O Lu Pm O Lu Lu", "tags": "11101010110010101110000110000110000010011010110111100110111000100001110011112122211211121222111221212222121122212221211121121112211112211221222211111111111111111111", "positions_angstrom": [[6.795, 8.95, 10.674], [7.587, 5.915, 12.735], [2.748, 8.568, 11.611], [9.895, 1.526, 6.119], [4.305, 4.428, 12.769], [2.95, 8.216, 5.397], [2.505, 10.113, 12.189], [3.954, 6.67, 8.822], [7.601, 3.037, 9.938], [2.458, 1.25, 11.93], [7.539, 0.433, 5.35], [5.524, 9.154, 5.322], [1.459, 7.486, 11.656], [8.316, 4.594, 7.762], [7.807, 0.384, 13.296], [4.426, 3.384, 8.645], [1.14, 4.233, 11.936], [7.262, 4.327, 8.977], [10.444, 1.968, 10.503], [0.412, 2.685, 6.662], [1.203, 8.597, 7.308], [1.874, 0.763, 8.286], [1.94, 2.366, 6.246], [7.333, 5.548, 10.04], [8.125, 6.283, 11.244], [10.326, 4.081, 6.097], [7.068, 9.426, 5.792], [8.041, 10.284, 8.392], [0.317, 2.795, 8.291], [5.777, 8.232, 9.657], [0.22, 2.927, 11.864], [9.375, 7.399, 7.342], [2.1, 6.208, 6.891], [9.219, 7.242, 5.725], [4.06, 9.236, 6.051], [2.875, 1.327, 7.096], [1.139, 1.794, 12.711], [3.12, 4.274, 8.316], [8.546, 5.795, 5.4], [7.795, 2.662, 11.505], [6.399, 0.539, 14.139], [1.636, 7.568, 6.118], [7.904, 7.863, 11.09], [5.764, 4.244, 8.291], [6.385, 3.177, 12.289], [4.749, 3.154, 11.878], [8.265, 1.59, 6.227], [4.318, 8.21, 9.042], [0.522, 6.835, 10.452], [4.601, 3.182, 10.27], [7.607, 10.097, 9.878], [0.289, 7.352, 5.192], [3.415, 0.221, 6.052], [9.744, 6.074, 11.065], [3.205, 8.811, 10.074], [9.588, 9.929, 8.056], [9.136, 3.312, 12.18], [6.024, 9.59, 11.878], [8.456, 9.407, 13.37], [7.849, 1.303, 7.806], [10.303, 8.498, 8.106], [2.657, 5.803, 8.366], [1.46, 5.961, 9.465], [7.112, 9.356, 7.424], [8.732, 4.411, 6.218], [4.313, 8.902, 7.603], [8.168, 8.371, 5.191], [1.088, 1.796, 9.345], [3.918, 1.826, 12.435], [10.508, 8.13, 9.643], [4.19, 2.051, 7.742], [7.878, 3.098, 5.726], [4.306, 7.412, 15.995], [4.483, 2.792, 18.799], [0.915, 5.468, 19.941], [6.706, 8.095, 18.358], [0.942, 3.965, 23.552], [4.172, 7.183, 17.999], [4.444, 3.965, 23.552], [0.943, 9.214, 23.552], [9.695, 1.556, 21.543], [4.482, 0.542, 19.966], [3.271, 2.335, 16.35], [7.944, 9.213, 23.552], [7.865, 9.656, 18.148], [4.452, 3.884, 16.967], [6.059, 6.49, 19.264], [4.445, 9.214, 23.552], [2.7, 6.135, 19.086], [6.194, 9.531, 21.732], [6.192, 1.558, 21.543], [9.695, 9.531, 21.732], [6.107, 4.992, 17.917], [0.989, 1.161, 15.408], [2.627, 0.382, 16.139], [2.693, 8.063, 23.123], [4.44, 6.774, 23.49], [9.963, 7.779, 14.898], [9.695, 2.814, 23.125], [6.506, 0.717, 17.748], [4.444, 5.399, 22.022], [7.946, 3.964, 23.553], [7.946, 6.772, 23.493], [4.445, 1.524, 23.499], [9.823, 6.567, 19.358], [2.693, 4.283, 21.734], [1.266, 7.512, 18.457], [4.552, 5.38, 15.495], [9.695, 4.278, 21.73], [6.194, 2.814, 23.126], [9.695, 8.063, 23.123], [7.906, 0.36, 19.915], [0.944, 6.772, 23.496], [4.445, 0.152, 22.027], [2.688, 6.809, 21.538], [2.685, 4.807, 17.639], [0.945, 1.523, 23.498], [2.58, 7.172, 15.188], [7.986, 4.562, 17.136], [0.731, 9.532, 18.392], [2.696, 1.561, 21.544], [1.1, 9.311, 16.45], [9.662, 1.814, 19.417], [2.694, 2.816, 23.127], [0.948, 2.617, 18.823], [7.677, 5.609, 15.495], [2.802, 1.633, 19.436], [6.195, 4.281, 21.734], [6.195, 6.807, 21.54], [6.188, 1.726, 19.421], [7.94, 2.882, 19.097], [9.741, 0.432, 17.993], [7.963, 5.811, 19.783], [7.945, 0.149, 22.025], [0.943, 5.401, 22.022], [8.971, 2.964, 16.562], [3.926, 9.518, 15.52], [7.944, 1.522, 23.494], [0.945, 0.151, 22.026], [2.545, 0.179, 18.092], [7.946, 5.398, 22.023], [9.697, 6.806, 21.54], [6.194, 8.064, 23.122], [2.695, 9.535, 21.735], [2.374, 1.759, 10.391], [4.401, 5.545, 19.98], [0.957, 0.31, 19.988], [0.829, 3.232, 16.412], [10.003, 9.995, 15.018], [1.033, 4.984, 15.068], [8.226, 9.772, 16.212], [3.736, 7.852, 12.626], [7.996, 7.463, 14.284], [4.987, 9.426, 13.636], [8.826, 1.227, 14.276], [7.828, 1.106, 11.847], [6.189, 3.281, 15.857], [5.859, 7.78, 14.696], [9.468, 8.484, 18.863], [0.742, 6.831, 16.167], [2.367, 5.62, 13.351], [9.694, 5.63, 17.56], [7.414, 1.467, 15.898], [6.167, 4.743, 14.179]]}, "notes_on_the_results": {"known_limit": "Where our DFT code holds a lanthanide's 4f shell in the core, it uses pslibrary's PAW files with an added f projector. That projector was set by agreement with VASP, so a repeat in VASP isn't wholly independent. "}, "run_times": ["melt and quench of 2 cells with the learned potential PET-MAD, 64 runs (164 atoms): 2,552 to 5,030 s each on 4 vCPUs (AMD EPYC, Intel Xeon).", "r²SCAN relaxation in our DFT code, 128 runs (164 atoms): 147 to 1,136 s each on 16 vCPUs (AMD EPYC, Intel Xeon).", "HSE06 single point in our DFT code, 4 runs (164 atoms): 464 to 1,301 s each on 16 vCPUs (AMD EPYC, Intel Xeon)."]}